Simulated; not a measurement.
{"formula": "BaCu2O3", "space_group": "Cmmm", "property": "band gap and magnetic moments under pressure", "method": {"name": "r²SCAN, from cells of slightly less and more volume with the shape and atoms relaxed, at 0 K", "program": "dft", "known_error": "In our tests of r²SCAN on nine mostly stiff crystals without moments, the gap's dE/d ln V was on average 1.0 eV from the measured one and its dE/dP 7 meV per GPa, though a soft crystal's error per GPa can be many times that, and those tests say nothing of a magnet's slopes."}, "notes": ["The remaining notes are on the crystal's structure and ground state.", "r²SCAN can choose the wrong magnetic order, or give one to a crystal that really has none."], "caution": "Some of these results are doubtful; see the notes after them.", "values": {"gap_slope_with_pressure_meV_per_GPa": 3.5, "gap_slope_with_log_volume_eV": -0.3, "least_direct_gap_slope_with_log_volume_eV": -0.41, "log_moment_slope_with_log_volume": 0.07, "hydrostatic_bulk_modulus_GPa": 85.2}, "structure": {"cell": {"a": 3.969, "b": 11.589, "c": 3.894}, "sites": [["Ba", "2a", 0, 0, 0], ["Cu", "4j", 0, 0.3357, 0.5], ["O", "2c", 0.5, 0, 0.5], ["O", "4j", 0, 0.1736, 0.5]], "relaxed_in": "r²SCAN", "starting_structure": "a calculated one, made by putting other elements into a structure from the Materials Project or the Crystallography Open Database and relaxing it with the learned potential PET-OMat"}, "ground_state": {"method": "r²SCAN", "program": "dft", "energy_above_hull_meV_per_atom": 11, "band_gap_eV": 0.98, "magnetic_order": "antiferromagnetic"}, "notes_on_the_results": {"notes": ["With 2% less and more volume (steps of 0.02 in ln V), and the shape and atoms relaxed, in the same magnetic order, the pressure changes by +1.77 and −1.63 GPa, which is a bulk modulus of 85.2 GPa. Each 1% of volume changes a by 0.20%, b by 0.11% and c by 0.69%.", "The r²SCAN gap changes by +6 meV when squeezed and by −6 meV when stretched, so dE/d ln V is −0.30 eV and dE/dP is 3.5 meV per GPa.", "The least direct gap changes by +8 meV when squeezed and by −9 meV when stretched, so its dE/d ln V is −0.41 eV and its dE/dP is 4.8 meV per GPa.", "The integral of the spin density's size, which is 0.23 μB per atom, changes by −0.14% when squeezed and by +0.12% when stretched, so d ln m/d ln V is 0.07.", "A slope of under 1 eV in the volume is within the method's error, so even its sign is unsure.", "The remaining notes are on the crystal's structure and ground state.", "Without a U, the gap in r²SCAN of a compound with moments on an open d shell can be several times too narrow."]}, "run_times": {"this_property": ["r²SCAN relaxation in a fixed cell, 7 runs (12 atoms, 200 k-points, spin-polarised): from 19 s (1 step) to 97 s (3 steps) on 16 vCPUs (AMD EPYC), summing to 7.2 min.", "r²SCAN single point with band energies, 3 runs (12 atoms, 200 k-points, spin-polarised): from 16 s (bands at 50 k-points) to 44 s (bands at 61 k-points) on 16 vCPUs (AMD EPYC), summing to 98 s.", "Together these used 2.3 vCPU-hours."]}}